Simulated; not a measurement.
{"formula": "Ba2Ag3Zn4Al", "space_group": "P-4m2", "property": "electric field gradients and quadrupole couplings", "method": {"name": "r²SCAN", "program": "dft", "known_error": "In our tests on 74 crystals, 83 quadrupole couplings of various elements lay typically 10% from the measured ones, and within 25% four times in five, though small ones can be far off."}, "notes": ["The gradients are for atoms at rest. Vzz is the tensor's principal value of largest size. A coupling is the size of eQVzz/h, for the isotope's tabulated quadrupole moment Q (Stone, IAEA, INDC(NDS)-0833, 2021). A site's number counts its element's sites in the structure's order."], "caution": "Some of these results are doubtful; see the notes after them.", "values": {"sites": {"Ba": {"Vzz_1e21_V_per_m2": -1.02, "asymmetry": 0.26, "isotope": "137Ba", "quadrupole_coupling_size_MHz": 5.83, "highest_NQR_line_MHz": 2.95}, "Ag1": {"Vzz_1e21_V_per_m2": 8.09, "asymmetry": 0.0}, "Ag2": {"Vzz_1e21_V_per_m2": -5.72, "asymmetry": 0.26}, "Zn1": {"Vzz_1e21_V_per_m2": 2.48, "asymmetry": 0.0, "isotope": "67Zn", "quadrupole_coupling_size_MHz": 7.32, "highest_NQR_line_MHz": 2.2}, "Zn2": {"Vzz_1e21_V_per_m2": 1.07, "asymmetry": 0.0, "isotope": "67Zn", "quadrupole_coupling_size_MHz": 3.15, "highest_NQR_line_MHz": 0.944}, "Zn3": {"Vzz_1e21_V_per_m2": 2.85, "asymmetry": 0.82, "isotope": "67Zn", "quadrupole_coupling_size_MHz": 8.41, "highest_NQR_line_MHz": 2.29}, "Al": {"Vzz_1e21_V_per_m2": -1.09, "asymmetry": 0.0, "Vzz_axis": "along c", "isotope": "27Al", "quadrupole_coupling_size_MHz": 3.86, "highest_NQR_line_MHz": 1.16}}}, "structure": {"cell": {"a": 4.57, "c": 11.056}, "sites": [["Ba", "2g", 0, 0.5, 0.2506], ["Ag", "1a", 0, 0, 0], ["Ag", "2g", 0, 0.5, 0.6266], ["Zn", "1c", 0.5, 0.5, 0.5], ["Zn", "1d", 0, 0, 0.5], ["Zn", "2g", 0, 0.5, 0.877], ["Al", "1b", 0.5, 0.5, 0]], "relaxed_in": "r²SCAN", "starting_structure": "a calculated one from the Alexandria database"}, "ground_state": {"method": "r²SCAN", "program": "dft", "energy_above_hull_meV_per_atom": 75, "magnetic_order": "none"}, "notes_on_the_results": {"notes": ["By Löwdin's projections, Al's p orbital along the axis of Vzz holds 0.97 electrons, and the two across it 0.97 each on average. These counts move charge from anions to cations, so they compare only between sites with like neighbours, and to about 0.03 electron. In our tests an imbalance of under 0.2 electron followed the gradient poorly.", "At Ba, Ag1, Ag2, Zn1, Zn2 and Zn3, a coarser mesh of k-points may change the gradient by up to a quarter, or by 0.04 × 10²¹ V/m² where it is small.", "Where the asymmetry is near 1, Vzz's sign and axis say little."]}, "run_times": {"this_property": ["r²SCAN single point with electric field gradients (10 atoms, 1,620 k-points): 25 s on 16 vCPUs (AMD EPYC).", "r²SCAN single point with electric field gradients (10 atoms, 784 k-points): 64 s on 4 vCPUs (Intel Xeon).", "r²SCAN single point (10 atoms, 384 k-points): 46 s on 4 vCPUs (Intel Xeon).", "Together these used 14 vCPU-minutes."]}}